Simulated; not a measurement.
{"formula": "Tl3Ba2PaS6", "space_group": "C2/m", "property": "band gap", "method": {"name": "HSE06, without phonons or spin–orbit coupling, but for the values that name the coupling", "program": "dft", "known_error": "In our three tests on gaps that end in an empty f level, HSE06 without spin–orbit coupling lay 0 to 1.1 eV above the measured optical gap."}, "notes": ["The change that spin–orbit coupling makes to the gap is from HSE06 made self-consistent with it.", "Coordinates of k are in the reciprocal axes of the conventional cell.", "The remaining notes are on the crystal's structure and ground state.", "Few compounds of Pa have been made, so a missing competing phase is likelier than usual."], "structure": {"cell": {"a": 7.651, "b": 13.155, "c": 7.567, "beta": 109.02}, "sites": [["Tl", "2a", 0, 0, 0], ["Tl", "4g", 0, 0.3357, 0], ["Ba", "4h", 0, 0.1664, 0.5], ["Pa", "2d", 0, 0.5, 0.5], ["S", "4i", 0.2868, 0, 0.7236], ["S", "8j", 0.2132, 0.3576, 0.7091]], "relaxed_in": "r²SCAN+rVV10", "starting_structure": "a calculated one from the Alexandria database"}, "values": {"band_gap_eV": 2.67, "gap_type": "indirect", "valence_top_at": "zone-boundary point k = (0, 0, 0.5)", "conduction_bottom_at": "zone-boundary point k = (0.5, 0.5, −0.5)", "least_direct_gap_eV": 2.76, "least_direct_gap_at": "zone-boundary point k = (0.5, 0.5, 0)", "band_gap_with_spin_orbit_eV": 2.57, "least_direct_gap_with_spin_orbit_eV": 2.66}, "ground_state": {"method": "r²SCAN+rVV10", "program": "dft", "energy_above_hull_meV_per_atom": 0, "band_gap_eV": 1.9, "band_gap_with_spin_orbit_eV": 1.78, "magnetic_order": "none"}, "run_times": {"this_property": ["HSE06 single point with band energies, 2 runs (12 atoms): 75 s (18 k-points, bands at 2 k-points) and 81 s (3×3×3 k-mesh, bands at 7 k-points) on 16 vCPUs.", "HSE06+SOC single point with band energies (12 atoms, 18 k-points, bands at 2 k-points): 5.5 min on 16 vCPUs (AMD EPYC).", "Together these used 2.1 vCPU-hours."]}}